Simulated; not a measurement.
{"formula": "BaSnN2", "space_group": "I-42d", "property": "refractive index and optical absorption", "method": {"name": "r²SCAN by independent particles, moved to HSE06's gap, without excitons, local fields, phonons or spin–orbit coupling", "program": "dft", "known_error": "In our tests on 54 crystals with direct gaps over 1.2 eV, it missed the refractive index measured below the gap by 3% on average, while Abbe numbers were about a quarter too high, and absorption near the edge was often only half the measured."}, "notes": ["The onsets share the error of HSE06's gap. In our tests on 150 semiconductors to which it gave 1 to 4 eV, HSE06 missed the measured gap by 0.3 eV on average, and was up to about 1 eV too narrow in ionic ones.", "The remaining notes are on the crystal's structure and ground state.", "The gap in r²SCAN is typically 20 to 30% too narrow, by our tests."], "values": {"refractive_index_at_long_wavelengths": 2.43, "electronic_permittivity": 5.89, "refractive_index_at_589_nm": 2.59, "refractive_index_at_589_nm_by_polarisation": {"across c": 2.63, "along c": 2.5}, "birefringence_at_long_wavelengths": 0.152, "birefringence_at_589_nm": 0.13, "abbe_number": null, "onset_of_direct_absorption_at_1_per_μm_eV": 2.56, "onset_above_band_gap_eV": 0.04, "onset_of_direct_absorption_at_10_per_μm_eV": 3.43, "direct_absorption_at_589_nm_per_μm": 0, "efficiency_of_an_ideal_solar_cell_0.5_μm_thick_by_direct_absorption_percent": 10.7}, "structure": {"cell": {"a": 6.135, "c": 7.884}, "sites": [["Ba", "4a", 0, 0, 0], ["Sn", "4b", 0, 0, 0.5], ["N", "8d", 0.3362, 0.25, 0.125]], "relaxed_in": "r²SCAN", "starting_structure": "a calculated one from the Alexandria database"}, "ground_state": {"method": "r²SCAN", "program": "dft", "energy_above_hull_meV_per_atom": 82, "magnetic_order": "none"}, "notes_on_the_results": {"notes": ["Every transition is moved up by 0.58 eV, which makes the least direct gap 2.52 eV, as in HSE06. That is also its band gap, to within 0.02 eV.", "The transition across r²SCAN's least direct gap, at Γ, is allowed: its Kane energy 2|p|²/m is 1.86 eV, as a mean over polarisations (0.00 across c and 5.6 along c).", "Some polarisation reaches 1 per μm at 2.52 eV, and at 2.98 eV all of them do, a spread of 0.46 eV. By axis, it is first reached at 2.98 eV across c and 2.52 eV along c.", "Up to 10 eV, the mean ε₂, smoothed by 0.1 eV, has peaks of 8.4 at 4.7 eV, 6.9 at 5.5 eV, 7.5 at 6.4 eV and 7.3 at 7.3 eV.", "The mean index rises by 0.1961 from 656 to 486 nm, for an Abbe number of 8.1, which doesn't count, since the crystal absorbs at or near those wavelengths.", "Sunlight (AM1.5G) offers 6.0 mA/cm² above the band gap of 2.51 eV, of which a film 500 nm thick on a mirror, with no reflection at its front, absorbs 5.3. With only the radiative loss of a perfect absorber with that gap, a film's efficiency would be 10.7%."]}, "run_times": {"this_property": ["HSE06 single point with band energies (8 atoms, 75 k-points, bands at 3 k-points): 16 s on 16 vCPUs (AMD EPYC).", "r²SCAN single point with independent-particle optics (8 atoms, 5×5×5 k-mesh, 74 bands, k·p interpolation between the k-points): 27 s on 4 vCPUs (AMD EPYC).", "r²SCAN single point with independent-particle optics (8 atoms, 5×5×5 k-mesh, 1 k-point for the optics, 24 empty bands): 11 s on 4 vCPUs (AMD EPYC).", "Together these used 6.8 vCPU-minutes."]}}